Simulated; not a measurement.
{"formula": "P4S3I2", "space_group": "P-1", "property": "Bader charges", "method": {"name": "r²SCAN+rVV10, with Bader's analysis of the density", "program": "our DFT code", "known_error": "In our tests on over 100 crystals, our DFT code's and VASP's mean charges of an element differed by 0.01 e in the median, and by about 0.3 e at most, in perchlorates, where our DFT code's match a calculation with all the electrons."}, "notes": ["Sites are numbered by element in the order of the structure's list, and are given only where an element's atoms differ by 0.05 e or more.", "A Bader charge is not an oxidation state: in a salt it's usually smaller, and in an alloy it also counts how the atoms share the space.", "Our own script averages the atoms' charges, and gives any maximum of the density on a bond between two like atoms of a non-metal or metalloid to those atoms.", "The values leave out spin–orbit coupling.", "The remaining notes are on the crystal's structure and ground state.", "In a crystal of molecules, the gap in r²SCAN+rVV10 was typically 35 to 45% narrower than by G₀W₀ in our tests."], "values": {"mean_charges_e": {"P": 0.52, "S": -0.6, "I": -0.14}, "charges_of_unlike_sites_e": {"P1": 0.63, "P2": 0.41, "P3": 0.62, "P4": 0.4, "P5": 0.64, "P6": 0.4, "P7": 0.63, "P8": 0.42}, "mean_basin_volumes_Å3": {"P": 21.2, "S": 28.3, "I": 45.0}}, "structure": {"cell": {"a": 7.287, "b": 7.345, "c": 19.516, "alpha": 94.7, "beta": 90.34, "gamma": 90.75}, "sites": [["P", "2i", 0.0087, 0.3967, 0.3807], ["P", "2i", 0.0601, 0.9401, 0.3995], ["P", "2i", 0.0679, 0.4814, 0.8816], ["P", "2i", 0.1044, 0.2767, 0.9578], ["P", "2i", 0.1894, 0.9933, 0.6589], ["P", "2i", 0.2142, 0.6182, 0.5433], ["P", "2i", 0.4493, 0.2864, 0.8403], ["P", "2i", 0.4662, 0.4494, 0.1048], ["S", "2i", 0.1026, 0.7591, 0.705], ["S", "2i", 0.1701, 0.2027, 0.4298], ["S", "2i", 0.1994, 0.3537, 0.7955], ["S", "2i", 0.2781, 0.6585, 0.9279], ["S", "2i", 0.3256, 0.8839, 0.5683], ["S", "2i", 0.3665, 0.1695, 0.9321], ["I", "2i", 0.1099, 0.9572, 0.0991], ["I", "2i", 0.2551, 0.8441, 0.298], ["I", "2i", 0.3971, 0.2834, 0.2084], ["I", "2i", 0.4327, 0.4185, 0.6]], "relaxed_in": "r²SCAN+rVV10", "starting_structure": "a measured one from the Crystallography Open Database"}, "ground_state": {"method": "r²SCAN+rVV10", "program": "our DFT code", "energy_above_hull_meV_per_atom": 0, "magnetic_order": "none"}, "notes_on_the_results": {"notes": ["The remaining notes are on the crystal's structure and ground state.", "An estimate puts this formula's other structure higher. It rests on a stored DFT result in our DFT code's r²SCAN+D4, shifted by a fit to the scale of our DFT code's r²SCAN+rVV10. Only the shift depends on a structure that a learned potential relaxed."]}, "run_times": {"this_property": ["Our DFT code, r²SCAN+rVV10 single point with Bader charges (36 atoms, 40 k-points): 51 s on 16 vCPUs (Intel Xeon)."]}}